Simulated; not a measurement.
{"formula": "C10H12O14Y2", "space_group": "P-1", "property": "phonon spectrum", "method": {"name": "harmonic phonons by finite displacements in r²SCAN+rVV10", "program": "The DFT code for the forces and phonopy 4.13 for the interpolation, with our own scripts for the force constants and sums", "known_error": "In our tests of r²SCAN on insulators without moments, the highest optical frequency at Γ, without any longitudinal shift, was typically 1.3% from the measured one (91 crystals) and the entropy at 298 K 1.2% (62), with nine in ten within about 6 and 4%, but one soft polar mode was 30% too low."}, "notes": ["The force constants are from frozen waves at 8 distinct wavevectors, on a superlattice that is at least 13 Å across.", "The LO–TO splitting is from Born charges and ε∞ found by perturbation theory with r²SCAN.", "The optical frequencies at Γ are without the shift of the longitudinal modes.", "The sums over the modes are given whether or not the crystal survives to each temperature, and leave out anharmonicity and thermal expansion.", "An instability between the calculated wavevectors could be missed, as could a weak one to a uniform strain.", "The Debye temperature is that of a Debye spectrum with the same mean frequency, and can lie far from the usual one, which rests on the sound waves.", "The dispersion's lines are in the reciprocal axes of the conventional cell, and run from Γ up to the wave that doubles the primitive cell. A point with * is interpolated, which is least sure for the lowest branches, and can make a real mode imaginary. At ζ = 0 the longitudinal modes have their shift for that direction. Only the lowest and the highest modes are listed, and … stands for the rest.", "Wavevectors q are in the reciprocal axes of the conventional cell.", "The remaining notes are on the crystal's structure and ground state.", "The gap in r²SCAN+rVV10 is typically 20 to 30% too narrow, by our tests."], "caution": "Some of these results are doubtful; see the notes after them.", "values": {"has_imaginary_modes": null, "highest_frequency_cm-1": 3505, "optical_frequencies_at_gamma_cm-1": [64, 64, 78, 82, 90, 108, 126, 127, 131, 142, 156, 160, 164, 170, 172, 182, 182, 190, 196, 199, 207, 209, 212, 214, 221, 225, 237, 246, 254, 258, 279, 280, 306, 310, 331, 332, 346, 352, 412, 447, 458, 479, 516, 532, 536, 559, 564, 602, 603, 606, 609, 630, 658, 663, 674, 686, 721, 728, 743, 746, 806, 856, 898, 900, 918, 924, 925, 980, 982, 1005, 1005, 1084, 1087, 1194, 1203, 1233, 1239, 1313, 1317, 1347, 1351, 1353, 1384, 1391, 1428, 1435, 1452, 1456, 1470, 1470, 1488, 1542, 1553, 1584, 1597, 1640, 1652, 1669, 1684, 3039, 3041, 3067, 3068, 3100, 3100, 3122, 3123, 3421, 3424, 3477, 3480], "highest_longitudinal_frequency_at_gamma_cm-1": 3505, "frequencies_at_zone_boundary_cm-1": {"q = (1/2, 0, 0)": [20, 47, 56, 68, 84, 94, 98, 100, 113, 121, 129, 131, 136, 142, 143, 156, 160, 172, 179, 183, 190, 195, 197, 200, 212, 216, 220, 231, 236, 243, 247, 253, 261, 269, 277, 299, 307, 333, 344, 360, 362, 410, 450, 459, 479, 516, 535, 540, 555, 562, 599, 600, 610, 613, 629, 659, 664, 677, 688, 720, 721, 743, 748, 811, 856, 896, 902, 920, 925, 928, 980, 982, 1003, 1008, 1085, 1085, 1196, 1198, 1233, 1240, 1312, 1324, 1347, 1352, 1355, 1385, 1390, 1431, 1433, 1456, 1461, 1470, 1481, 1490, 1550, 1551, 1586, 1591, 1645, 1650, 1671, 1680, 3039, 3040, 3068, 3068, 3100, 3100, 3123, 3123, 3420, 3442, 3476, 3484], "q = (1/2, 1/2, 0)": [23, 42, 44, 69, 75, 92, 94, 96, 114, 129, 134, 134, 136, 147, 147, 150, 158, 164, 173, 178, 190, 190, 208, 209, 212, 223, 224, 228, 230, 244, 249, 257, 259, 266, 277, 303, 319, 332, 341, 356, 360, 414, 446, 461, 478, 516, 538, 542, 560, 562, 602, 602, 603, 614, 631, 663, 666, 676, 686, 717, 723, 744, 747, 812, 856, 896, 901, 920, 924, 929, 981, 982, 1004, 1008, 1084, 1085, 1195, 1198, 1233, 1240, 1318, 1319, 1346, 1349, 1356, 1385, 1390, 1431, 1433, 1452, 1469, 1472, 1473, 1484, 1548, 1552, 1586, 1595, 1646, 1655, 1664, 1694, 3039, 3041, 3067, 3068, 3100, 3100, 3122, 3123, 3423, 3434, 3478, 3479], "q = (0, 0, 1/2)": [31, 44, 57, 65, 70, 96, 96, 107, 108, 118, 136, 140, 142, 144, 149, 164, 166, 173, 179, 188, 191, 195, 196, 199, 209, 214, 214, 222, 224, 238, 245, 257, 271, 278, 283, 313, 318, 331, 333, 348, 354, 413, 449, 450, 484, 516, 531, 537, 562, 563, 602, 603, 609, 616, 630, 656, 668, 680, 684, 721, 727, 744, 745, 806, 856, 898, 900, 919, 922, 927, 980, 982, 1005, 1005, 1083, 1087, 1197, 1202, 1234, 1238, 1317, 1317, 1345, 1351, 1352, 1387, 1389, 1428, 1436, 1456, 1459, 1470, 1478, 1483, 1555, 1558, 1582, 1639, 1640, 1656, 1673, 1698, 3039, 3041, 3067, 3068, 3100, 3101, 3122, 3124, 3424, 3424, 3477, 3503], "q = (0, 1/2, 0)": [33, 36, 52, 59, 71, 71, 97, 99, 107, 121, 134, 139, 144, 148, 153, 156, 161, 165, 173, 180, 190, 193, 202, 204, 211, 216, 225, 227, 229, 240, 252, 254, 264, 274, 285, 310, 323, 331, 336, 345, 354, 415, 452, 454, 479, 516, 536, 539, 559, 573, 602, 604, 608, 620, 622, 668, 670, 682, 684, 725, 726, 745, 746, 805, 856, 898, 901, 919, 924, 926, 980, 983, 1004, 1006, 1084, 1087, 1194, 1202, 1233, 1239, 1314, 1316, 1348, 1351, 1353, 1385, 1391, 1428, 1436, 1450, 1459, 1471, 1482, 1482, 1543, 1555, 1593, 1596, 1643, 1658, 1672, 1702, 3039, 3041, 3067, 3068, 3100, 3101, 3122, 3123, 3421, 3425, 3477, 3483], "q = (1/2, 1/2, 1/2)": [34, 58, 60, 63, 71, 89, 91, 101, 115, 117, 128, 136, 138, 147, 148, 148, 161, 174, 179, 184, 193, 196, 202, 207, 209, 214, 217, 225, 225, 238, 253, 258, 262, 278, 278, 306, 309, 333, 342, 350, 357, 410, 452, 461, 479, 518, 538, 542, 558, 564, 596, 603, 607, 616, 630, 661, 668, 680, 683, 718, 727, 739, 746, 810, 856, 897, 900, 921, 925, 927, 981, 982, 1003, 1008, 1085, 1086, 1195, 1198, 1232, 1240, 1313, 1319, 1348, 1351, 1355, 1386, 1389, 1431, 1434, 1451, 1455, 1471, 1480, 1484, 1551, 1568, 1585, 1586, 1650, 1652, 1671, 1698, 3039, 3040, 3068, 3068, 3100, 3101, 3122, 3124, 3422, 3435, 3481, 3481], "q = (1/2, 0, 1/2)": [40, 51, 64, 68, 75, 84, 90, 115, 118, 121, 127, 131, 142, 144, 144, 156, 162, 169, 174, 188, 189, 196, 197, 204, 207, 212, 220, 224, 226, 242, 244, 263, 269, 279, 283, 300, 304, 335, 340, 356, 357, 414, 450, 463, 479, 514, 537, 538, 556, 560, 597, 605, 606, 609, 633, 662, 662, 682, 686, 722, 722, 739, 748, 809, 856, 896, 902, 919, 923, 931, 981, 981, 1003, 1008, 1084, 1086, 1195, 1198, 1232, 1240, 1313, 1317, 1347, 1352, 1355, 1386, 1389, 1431, 1434, 1453, 1457, 1470, 1473, 1485, 1554, 1565, 1578, 1614, 1644, 1649, 1666, 1694, 3039, 3040, 3068, 3068, 3100, 3101, 3122, 3124, 3423, 3438, 3479, 3482], "q = (0, 1/2, 1/2)": [42, 54, 56, 67, 82, 88, 99, 107, 119, 126, 133, 134, 136, 148, 150, 153, 154, 167, 168, 182, 185, 193, 197, 210, 214, 219, 220, 226, 229, 243, 248, 253, 265, 277, 280, 317, 317, 328, 339, 347, 353, 413, 446, 453, 480, 516, 535, 539, 558, 572, 603, 605, 607, 621, 626, 668, 672, 682, 686, 723, 726, 743, 744, 806, 856, 896, 901, 919, 924, 927, 980, 983, 1005, 1005, 1083, 1087, 1195, 1202, 1233, 1239, 1316, 1319, 1345, 1349, 1353, 1386, 1390, 1428, 1436, 1454, 1463, 1470, 1471, 1484, 1553, 1564, 1587, 1598, 1641, 1661, 1672, 1702, 3039, 3041, 3067, 3068, 3100, 3101, 3122, 3124, 3421, 3425, 3482, 3486]}, "dispersion_cm-1": {"(ζ, 0, 0)": {"ζ = 0": [0, 0, 0, 64, 64, 78, 82, 90, 108, 126, 127, 131, 142, 156, 161, 164, 170, "…", 3123, 3424, 3441, 3477, 3484], "ζ = 1/4*": [25, 34, 57, 63, 68, 79, 94, 95, 114, 119, 129, 130, 140, 147, 153, "…", 3123, 3422, 3442, 3476, 3485], "ζ = 1/2": [20, 47, 56, 68, 84, 94, 98, 100, 113, 121, 129, 131, 136, 142, 143, "…", 3123, 3420, 3442, 3476, 3485]}, "(0, ζ, 0)": {"ζ = 0": [0, 0, 0, 64, 66, 78, 82, 90, 108, 126, 127, 131, 142, 156, 161, 164, 171, "…", 3123, 3424, 3424, 3477, 3482], "ζ = 1/4*": [20, 30, 43, 62, 64, 75, 86, 97, 105, 125, 130, 133, 143, 151, 156, "…", 3123, 3422, 3425, 3477, 3483], "ζ = 1/2": [33, 36, 52, 59, 71, 71, 97, 99, 107, 121, 134, 139, 144, 148, 153, "…", 3123, 3421, 3425, 3477, 3483]}, "(0, 0, ζ)": {"ζ = 0": [0, 0, 0, 64, 72, 78, 82, 90, 108, 127, 130, 131, 142, 156, 161, 164, 170, "…", 3123, 3422, 3424, 3477, 3505], "ζ = 1/4*": [21, 32, 54, 59, 70, 86, 92, 95, 115, 121, 125, 134, 143, 153, 157, "…", 3123, 3423, 3424, 3477, 3504], "ζ = 1/2": [31, 44, 57, 65, 70, 96, 96, 107, 108, 118, 136, 140, 142, 144, 149, "…", 3123, 3424, 3424, 3477, 3503]}}, "density_of_states": {"bin_width_cm-1": 200, "percent_of_modes": [20, 16, 8, 11, 8, 5, 8, 9, 4, 0, 0, 0, 0, 0, 0, 7, 0, 4]}, "mean_frequency_cm-1": 959, "mean_frequency_by_element_cm-1": {"Y": 184, "H": 1669, "C": 922, "O": 487}, "debye_temperature_of_the_mean_frequency_K": 1840, "widest_gap_cm-1": 1319, "branch_groups": [{"branches": 35, "range_cm-1": [0, 292], "kinetic_energy_percent": {"O": 61, "C": 18, "Y": 15}}, {"branches": 6, "range_cm-1": [298, 364], "kinetic_energy_percent": {"O": 60, "C": 15, "H": 14, "Y": 11}}, {"branches": 1, "range_cm-1": [410, 415], "kinetic_energy_percent": {"O": 94}}, {"branches": 2, "range_cm-1": [446, 463], "kinetic_energy_percent": {"O": 68, "C": 19, "H": 12}}, {"branches": 1, "range_cm-1": [478, 484], "kinetic_energy_percent": {"C": 66, "O": 32}}, {"branches": 1, "range_cm-1": [514, 518], "kinetic_energy_percent": {"O": 88}}, {"branches": 2, "range_cm-1": [531, 542], "kinetic_energy_percent": {"C": 45, "H": 33, "O": 22}}, {"branches": 2, "range_cm-1": [555, 573], "kinetic_energy_percent": {"C": 41, "O": 37, "H": 22}}, {"branches": 5, "range_cm-1": [595, 633], "kinetic_energy_percent": {"H": 46, "O": 35, "C": 18}}, {"branches": 4, "range_cm-1": [656, 691], "kinetic_energy_percent": {"H": 54, "O": 25, "C": 21}}, {"branches": 2, "range_cm-1": [717, 730], "kinetic_energy_percent": {"C": 50, "O": 33, "H": 17}}, {"branches": 2, "range_cm-1": [739, 749], "kinetic_energy_percent": {"H": 89}}, {"branches": 1, "range_cm-1": [805, 812], "kinetic_energy_percent": {"O": 69, "C": 23}}, {"branches": 1, "range_cm-1": [856, 856], "kinetic_energy_percent": {"C": 88, "O": 12}}, {"branches": 2, "range_cm-1": [896, 902], "kinetic_energy_percent": {"C": 45, "O": 37, "H": 18}}, {"branches": 3, "range_cm-1": [918, 931], "kinetic_energy_percent": {"O": 48, "C": 39, "H": 13}}, {"branches": 2, "range_cm-1": [980, 983], "kinetic_energy_percent": {"C": 54, "O": 27, "H": 20}}, {"branches": 2, "range_cm-1": [1003, 1008], "kinetic_energy_percent": {"C": 44, "H": 30, "O": 25}}, {"branches": 2, "range_cm-1": [1083, 1087], "kinetic_energy_percent": {"C": 58, "H": 37}}, {"branches": 2, "range_cm-1": [1194, 1203], "kinetic_energy_percent": {"H": 84, "C": 12}}, {"branches": 2, "range_cm-1": [1232, 1240], "kinetic_energy_percent": {"H": 73, "C": 26}}, {"branches": 2, "range_cm-1": [1312, 1324], "kinetic_energy_percent": {"H": 61, "C": 29, "O": 10}}, {"branches": 3, "range_cm-1": [1345, 1356], "kinetic_energy_percent": {"H": 38, "C": 37, "O": 25}}, {"branches": 2, "range_cm-1": [1384, 1391], "kinetic_energy_percent": {"H": 88}}, {"branches": 2, "range_cm-1": [1428, 1436], "kinetic_energy_percent": {"H": 90}}, {"branches": 5, "range_cm-1": [1450, 1490], "kinetic_energy_percent": {"C": 64, "O": 29}}, {"branches": 2, "range_cm-1": [1542, 1568], "kinetic_energy_percent": {"C": 67, "O": 27}}, {"branches": 5, "range_cm-1": [1578, 1673], "kinetic_energy_percent": {"C": 45, "H": 35, "O": 20}}, {"branches": 1, "range_cm-1": [1680, 1720], "kinetic_energy_percent": {"C": 56, "O": 27, "H": 17}}, {"branches": 2, "range_cm-1": [3039, 3041], "kinetic_energy_percent": {"H": 94}}, {"branches": 2, "range_cm-1": [3067, 3068], "kinetic_energy_percent": {"H": 94}}, {"branches": 2, "range_cm-1": [3100, 3101], "kinetic_energy_percent": {"H": 91}}, {"branches": 2, "range_cm-1": [3122, 3124], "kinetic_energy_percent": {"H": 92}}, {"branches": 2, "range_cm-1": [3420, 3443], "kinetic_energy_percent": {"H": 95}}, {"branches": 2, "range_cm-1": [3476, 3505], "kinetic_energy_percent": {"H": 93}}], "zero_point_energy_meV_per_atom": 178.4, "vibrational_free_energy_meV_per_atom": {"50 K": 178, "100 K": 177, "200 K": 170, "298 K": 160, "600 K": 103, "1000 K": -13}, "vibrational_entropy_J_per_K_mol_atoms": {"50 K": 1.2, "100 K": 3.7, "200 K": 8.6, "298 K": 12.7, "600 K": 22.8, "1000 K": 32.4}, "isochoric_heat_capacity_J_per_K_mol_atoms": {"50 K": 2.2, "100 K": 5.2, "200 K": 9.0, "298 K": 11.7, "600 K": 17.1, "1000 K": 20.4}, "isochoric_specific_heat_at_298_K_J_per_g_K": 0.833, "mean_on_site_force_constant_N_per_m": {"Y": 238, "H": 237, "C": 857, "O": 444}, "rms_displacement_along_one_axis_at_298_K_Å": null, "rms_displacement_along_one_axis_at_0_K_Å": null, "rms_displacement_by_axis_at_298_K_Å": null}, "structure": {"cell": {"a": 6.579, "b": 7.424, "c": 7.952, "alpha": 100.81, "beta": 102.55, "gamma": 100.72}, "sites": [["Y", "2i", 0.0375, 0.1162, 0.2988], ["H", "2i", 0.2061, 0.4861, 0.0632], ["H", "2i", 0.3686, 0.147, 0.0945], ["H", "2i", 0.3563, 0.6356, 0.9636], ["H", "2i", 0.4235, 0.6942, 0.3668], ["H", "2i", 0.4455, 0.4473, 0.7462], ["H", "2i", 0.5154, 0.2186, 0.291], ["C", "2i", 0.1215, 0.5371, 0.5162], ["C", "2i", 0.1485, 0.759, 0.0946], ["C", "2i", 0.2999, 0.6301, 0.0822], ["C", "2i", 0.3394, 0.1603, 0.7321], ["C", "2i", 0.4823, 0.6734, 0.2484], ["O", "2i", 0.0516, 0.7956, 0.9539], ["O", "2i", 0.12, 0.8227, 0.2433], ["O", "2i", 0.2014, 0.7018, 0.6127], ["O", "2i", 0.2029, 0.0919, 0.5814], ["O", "2i", 0.2191, 0.4288, 0.446], ["O", "2i", 0.3143, 0.0873, 0.859], ["O", "2i", 0.3664, 0.1773, 0.2192]], "relaxed_in": "r²SCAN+rVV10", "starting_structure": "a measured one from the Crystallography Open Database"}, "ground_state": {"method": "r²SCAN+rVV10", "program": "dft", "energy_above_hull_meV_per_atom": 83, "magnetic_order": "none"}, "notes_on_the_results": {"notes": ["The mode of 20 cm⁻¹ at q = (1/2, 0, 0) is within the calculation's noise of zero, and so might be imaginary.", "The zone's boundary is listed only where a wave doubles the cell. The softest mode there has 63% of its kinetic energy on O, 20% on C and 12% on Y. O moves furthest.", "A mode at Γ or on the zone's boundary is too soft, beside the calculation's noise, to be sure of its frequency or that it's real, so the displacements are unsettled and may be far off, and the sums at 50 to 200 K are less sure than the rest."]}, "run_times": {"this_property": ["r²SCAN+rVV10 single point, 523 runs: from 7 s (38 atoms, 4×4×4 k-mesh) to 83 s (76 atoms, 32 k-points) on 16 vCPUs, summing to 3.4 h.", "r²SCAN DFPT permittivity and Born charges with their ground state (38 atoms, 36 k-points, further k-points of its own for the field's response): 15 s on 16 vCPUs (AMD EPYC).", "phonopy, phonon spectrum and thermal properties from given force constants (38 atoms): 24 s on 4 vCPUs (AMD EPYC).", "phonopy, phonon density of states from given force constants (38 atoms): 9 s on 4 vCPUs (AMD EPYC).", "phonopy, phonon dispersion from given force constants (38 atoms): 2 s on 4 vCPUs (AMD EPYC).", "Together these used 54 vCPU-hours."]}}